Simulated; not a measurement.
{"material": "amorphous Mg₀.₅Ti₀.₅O₁.₂₉N₀.₁₄ on SiGe₃", "family": "amorphous insulators on silicon, germanium and other cubic channels", "design": {"channel": "SiGe3", "host": "Mg", "guest": "Ti", "share": 0.5, "nitrogen": 0.1}, "what": "one cell of amorphous Mg₀.₅Ti₀.₅O₁.₂₉N₀.₁₄", "formula": "Mg23Ti23N6O60", "method": "Quenched from the melt with the learned potential PET-MAD, which also gave the vibrations, and relaxed with its cell in r²SCAN (our DFT code). The gap with vibrations is from one snapshot, so its difference from the gap at rest is noisy. A gap is at Γ. It passes over one filled level for every 20 anions, and up to as many empty ones that are spread over fewer than ten atoms. The optical permittivity is from r²SCAN in VASP.", "check_against_measurements": {"summary": "This method failed its check, against internal photoemission from one group on 12 channels and photoemission from seven groups on silicon. Between channels, a change in the insulator's conduction edge over the channel's valence edge was 0.68 eV off (root mean square), where 0.5 was allowed and predicting no change gives 0.70. A change of insulator was 0.69 eV off for electrons, against 0.64, and 0.87 for holes, against 0.92. Without silica, both were about twice as far off as predicting no change. Against internal photoemission, the conduction edges of insulators other than silica lay 0.5 eV too low on silicon, on average, and 0.5 eV too high on germanium. Barriers for holes were 0.7 eV too high on average, and Al₂O₃'s and HfO₂'s on silicon 0.9 to 2.3 eV too high. Nine of the alloy channels weren't compared, SiGe among them. The channel's gap, which the barrier for electrons subtracts, is unchecked, as are the density, the permittivity and the bonds.", "properties": {}}, "caveats": ["By our own rule, a cell is partly crystallised if its cations' strongest Bragg peak is over half a perfect crystal's. Glassy ones have 0.15 to 0.4 of it, and some lie between.", "The hybrid's gaps of these glasses can miss those of real films by about 2 eV either way. Silica's is 9.9 eV against a measured 8.9 (Afanas'ev and Stesmans, 2000)."], "quench_ps": 15.3, "partly_crystallised": false, "density_g_cm3": 3.348, "optical_permittivity_zz": 4.164, "gap_ev": {"r2scan": 3.159, "hse06": 4.214, "dielectric_dependent_pbe0": 4.888, "dielectric_dependent_pbe0_with_vibrations": 5.03}, "cations": {"Mg": {"anions_around": 5.0, "median_bond_angstrom": 2.053}, "Ti": {"anions_around": 5.217, "median_bond_angstrom": 1.926}}, "largest_force_left_ev_angstrom": 0.044, "structure_from_learned_potential": {"lattice_angstrom": [[11.049, 0.0, 0.0], [0.0, 11.049, 0.0], [0.0, 0.0, 11.049]], "sites_fractional": [["O", 0.1332, 0.6777, 0.0805], ["O", 0.5945, 0.3242, 0.5967], ["O", 0.8468, 0.4108, 0.1967], ["O", 0.2994, 0.1207, 0.4944], ["Mg", 0.6507, 0.1214, 0.2347], ["Mg", 0.8548, 0.4369, 0.8149], ["Mg", 0.4712, 0.4604, 0.5893], ["Mg", 0.6454, 0.5511, 0.9154], ["O", 0.5605, 0.3277, 0.1571], ["Ti", 0.3892, 0.9951, 0.5587], ["N", 0.3459, 0.1233, 0.0959], ["Ti", 0.296, 0.321, 0.8326], ["Ti", 0.8062, 0.8469, 0.2507], ["O", 0.4948, 0.9417, 0.8654], ["O", 0.921, 0.1069, 0.0292], ["Ti", 0.4174, 0.7643, 0.9272], ["Mg", 0.64, 0.6659, 0.4214], ["O", 0.1648, 0.4623, 0.8732], ["N", 0.1561, 0.3665, 0.51], ["Mg", 0.3596, 0.1298, 0.3141], ["O", 0.2369, 0.1979, 0.7241], ["Mg", 0.9395, 0.1282, 0.4432], ["O", 0.8933, 0.0698, 0.7907], ["Mg", 0.1411, 0.9206, 0.3378], ["O", 0.3881, 0.3596, 0.4615], ["O", 0.6485, 0.5618, 0.0992], ["Mg", 0.2641, 0.6461, 0.187], ["Ti", 0.2032, 0.848, 0.7959], ["O", 0.938, 0.5135, 0.9654], ["O", 0.2308, 0.6259, 0.5421], ["O", 0.7823, 0.6086, 0.7833], ["O", 0.7248, 0.9446, 0.8814], ["O", 0.0009, 0.1917, 0.606], ["Mg", 0.7754, 0.1226, 0.9294], ["O", 0.4209, 0.8606, 0.4775], ["O", 0.5613, 0.5139, 0.7568], ["O", 0.5183, 0.63, 0.5562], ["O", 0.0935, 0.9707, 0.7954], ["O", 0.8889, 0.8075, 0.6719], ["Ti", 0.8387, 0.1712, 0.677], ["Ti", 0.2893, 0.9675, 0.1048], ["Ti", 0.1161, 0.6342, 0.4243], ["O", 0.9925, 0.1871, 0.2819], ["Ti", 0.6311, 0.6478, 0.6855], ["O", 0.35, 0.3616, 0.0232], ["N", 0.3252, 0.4119, 0.6985], ["O", 0.3608, 0.7307, 0.7759], ["O", 0.952, 0.2914, 0.8657], ["Ti", 0.9647, 0.0581, 0.1751], ["O", 0.6266, 0.0985, 0.0511], ["Ti", 0.6832, 0.3848, 0.2548], ["Mg", 0.1851, 0.548, 0.7059], ["Ti", 0.9848, 0.3643, 0.2816], ["O", 0.1186, 0.7089, 0.7763], ["O", 0.106, 0.4966, 0.3202], ["O", 0.1737, 0.7426, 0.3182], ["O", 0.2542, 0.2682, 0.2726], ["Ti", 0.0496, 0.3797, 0.9615], ["Mg", 0.4916, 0.2224, 0.0247], ["O", 0.4674, 0.2662, 0.8485], ["Ti", 0.2432, 0.2593, 0.0956], ["Mg", 0.0565, 0.6412, 0.9253], ["O", 0.2699, 0.8659, 0.9494], ["Mg", 0.3708, 0.7305, 0.5879], ["O", 0.5385, 0.7273, 0.2862], ["O", 0.9765, 0.6868, 0.4915], ["O", 0.2739, 0.9233, 0.6548], ["Ti", 0.8918, 0.6469, 0.6465], ["O", 0.7857, 0.0968, 0.5407], ["N", 0.4622, 0.8713, 0.0926], ["O", 0.6818, 0.159, 0.7731], ["Ti", 0.6011, 0.9367, 0.0113], ["Mg", 0.9122, 0.8598, 0.4998], ["O", 0.6535, 0.4944, 0.3674], ["O", 0.7989, 0.0217, 0.2327], ["Mg", 0.13, 0.0529, 0.6288], ["O", 0.8906, 0.7102, 0.1837], ["O", 0.0437, 0.9812, 0.4818], ["O", 0.759, 0.8118, 0.3993], ["Mg", 0.4522, 0.47, 0.1234], ["Mg", 0.0394, 0.1228, 0.8858], ["Ti", 0.5613, 0.7135, 0.1283], ["Mg", 0.9063, 0.8943, 0.8266], ["Mg", 0.7387, 0.408, 0.5088], ["Mg", 0.6149, 0.1579, 0.4919], ["O", 0.9694, 0.8942, 0.2692], ["O", 0.1666, 0.2335, 0.9456], ["O", 0.0856, 0.3534, 0.1244], ["Ti", 0.6055, 0.313, 0.7695], ["Mg", 0.8372, 0.5643, 0.1054], ["O", 0.6919, 0.8318, 0.1166], ["O", 0.7492, 0.6021, 0.5625], ["Ti", 0.9982, 0.3628, 0.5756], ["N", 0.9145, 0.3731, 0.4344], ["N", 0.1141, 0.9694, 0.1257], ["O", 0.3467, 0.5107, 0.2611], ["O", 0.6984, 0.3783, 0.8906], ["Mg", 0.4694, 0.895, 0.3102], ["Ti", 0.61, 0.9649, 0.7532], ["O", 0.305, 0.9598, 0.2772], ["O", 0.6964, 0.2545, 0.3512], ["O", 0.8227, 0.3422, 0.6626], ["Ti", 0.2654, 0.4066, 0.3582], ["O", 0.966, 0.8034, 0.9679], ["O", 0.6187, 0.8174, 0.686], ["Ti", 0.2804, 0.2875, 0.5829], ["Ti", 0.0315, 0.7999, 0.1158], ["O", 0.5301, 0.0522, 0.6231], ["O", 0.4058, 0.6411, 0.0608], ["O", 0.5258, 0.0677, 0.3504], ["O", 0.5784, 0.722, 0.9263], ["O", 0.9976, 0.512, 0.6759]]}, "structure_after_r2scan": {"lattice_angstrom": [[11.093, 0.11, 0.212], [0.11, 10.839, -0.171], [0.212, -0.171, 11.161]], "sites_fractional": [["O", 0.1352, 0.675, 0.0746], ["O", 0.6004, 0.3199, 0.5949], ["O", 0.8466, 0.4147, 0.2047], ["O", 0.2893, 0.1132, 0.5002], ["Mg", 0.6404, 0.125, 0.229], ["Mg", 0.8593, 0.4383, 0.8155], ["Mg", 0.4757, 0.4528, 0.5811], ["Mg", 0.6471, 0.5535, 0.9137], ["O", 0.5658, 0.3203, 0.1641], ["Ti", 0.3934, 0.9924, 0.556], ["N", 0.3444, 0.1253, 0.1002], ["Ti", 0.3006, 0.3221, 0.8322], ["Ti", 0.8008, 0.8498, 0.248], ["O", 0.4967, 0.9608, 0.8652], ["O", 0.9198, 0.1123, 0.0254], ["Ti", 0.4107, 0.7542, 0.9364], ["Mg", 0.6344, 0.6735, 0.4267], ["O", 0.1666, 0.4654, 0.8724], ["N", 0.1588, 0.3763, 0.5244], ["Mg", 0.352, 0.1333, 0.3219], ["O", 0.2409, 0.1993, 0.7282], ["Mg", 0.9454, 0.1254, 0.4417], ["O", 0.8959, 0.0726, 0.7902], ["Mg", 0.134, 0.9205, 0.3301], ["O", 0.3889, 0.3451, 0.4596], ["O", 0.6469, 0.5604, 0.0952], ["Mg", 0.2562, 0.6346, 0.1848], ["Ti", 0.2111, 0.8471, 0.7967], ["O", 0.9368, 0.5171, 0.9645], ["O", 0.2329, 0.6264, 0.5369], ["O", 0.7768, 0.6112, 0.7843], ["O", 0.7256, 0.9418, 0.8758], ["O", 0.0041, 0.1885, 0.6024], ["Mg", 0.7731, 0.1242, 0.9286], ["O", 0.4307, 0.8549, 0.4734], ["O", 0.5645, 0.5068, 0.7593], ["O", 0.5158, 0.6271, 0.5631], ["O", 0.099, 0.9719, 0.7904], ["O", 0.8865, 0.8116, 0.6735], ["Ti", 0.8394, 0.1669, 0.6754], ["Ti", 0.2892, 0.9682, 0.1068], ["Ti", 0.1161, 0.6381, 0.4263], ["O", 0.9908, 0.1867, 0.2806], ["Ti", 0.6248, 0.6503, 0.6891], ["O", 0.3523, 0.3652, 0.0334], ["N", 0.3333, 0.4107, 0.6987], ["O", 0.368, 0.7276, 0.7805], ["O", 0.9642, 0.2953, 0.8592], ["Ti", 0.9587, 0.0603, 0.1693], ["O", 0.6252, 0.0958, 0.0478], ["Ti", 0.685, 0.3812, 0.2619], ["Mg", 0.1825, 0.5411, 0.6948], ["Ti", 0.9855, 0.3661, 0.2827], ["O", 0.128, 0.7083, 0.7741], ["O", 0.1086, 0.4951, 0.3256], ["O", 0.1698, 0.7414, 0.315], ["O", 0.2435, 0.2719, 0.2772], ["Ti", 0.0521, 0.3825, 0.961], ["Mg", 0.4905, 0.2197, 0.0246], ["O", 0.4695, 0.2673, 0.8509], ["Ti", 0.242, 0.2644, 0.0986], ["Mg", 0.0621, 0.6384, 0.9196], ["O", 0.2721, 0.869, 0.9494], ["Mg", 0.3684, 0.7325, 0.5899], ["O", 0.5438, 0.7277, 0.2844], ["O", 0.9719, 0.6848, 0.4929], ["O", 0.282, 0.9113, 0.6508], ["Ti", 0.8851, 0.6485, 0.6486], ["O", 0.792, 0.0887, 0.5384], ["N", 0.4581, 0.8688, 0.0898], ["O", 0.6825, 0.1557, 0.7697], ["Ti", 0.6012, 0.9318, 0.0017], ["Mg", 0.9026, 0.8623, 0.5013], ["O", 0.6498, 0.4939, 0.3757], ["O", 0.7923, 0.0252, 0.225], ["Mg", 0.1317, 0.0442, 0.6209], ["O", 0.888, 0.7112, 0.1781], ["O", 0.0431, 0.9738, 0.4794], ["O", 0.7565, 0.8153, 0.3981], ["Mg", 0.4609, 0.4685, 0.1317], ["Mg", 0.0426, 0.1262, 0.8822], ["Ti", 0.5608, 0.7169, 0.1272], ["Mg", 0.9092, 0.8954, 0.8275], ["Mg", 0.7415, 0.4087, 0.5121], ["Mg", 0.6196, 0.1531, 0.4902], ["O", 0.9629, 0.899, 0.2648], ["O", 0.1714, 0.2343, 0.9495], ["O", 0.0821, 0.3606, 0.1252], ["Ti", 0.6051, 0.3209, 0.7692], ["Mg", 0.8328, 0.5615, 0.1054], ["O", 0.6888, 0.8337, 0.114], ["O", 0.7451, 0.605, 0.565], ["Ti", 0.9968, 0.3622, 0.5789], ["N", 0.9193, 0.3756, 0.4392], ["N", 0.1122, 0.9694, 0.1254], ["O", 0.3487, 0.5115, 0.2695], ["O", 0.7018, 0.3753, 0.89], ["Mg", 0.4633, 0.8955, 0.3062], ["Ti", 0.6101, 0.9754, 0.752], ["O", 0.2999, 0.9619, 0.2774], ["O", 0.7008, 0.2496, 0.3522], ["O", 0.8226, 0.3408, 0.6651], ["Ti", 0.2666, 0.4092, 0.3666], ["O", 0.9706, 0.806, 0.9647], ["O", 0.6177, 0.8206, 0.6828], ["Ti", 0.2806, 0.2861, 0.5864], ["Ti", 0.0295, 0.8, 0.1113], ["O", 0.5285, 0.0546, 0.6201], ["O", 0.4058, 0.6336, 0.0623], ["O", 0.5194, 0.0697, 0.3509], ["O", 0.5768, 0.7278, 0.9251], ["O", 0.9926, 0.5144, 0.6832]]}, "run_times": ["r²SCAN and HSE06 on the channel's crystal in our DFT code (8 atoms): 227 s on 16 vCPUs (AMD EPYC).", "melt, quench and vibrations of the glass with PET-MAD, 6 runs (112 atoms): 2,342 to 2,683 s each on 4 vCPUs (AMD EPYC).", "r²SCAN relaxation of the glass in our DFT code, 6 runs (112 atoms): 168 to 383 s each on 16 vCPUs (AMD EPYC, Intel Xeon).", "levels of the glass in our DFT code, once with HSE06 and twice with dielectric-dependent PBE0, 6 runs (112 atoms): 329 to 801 s each on 16 vCPUs (AMD EPYC, Intel Xeon).", "melt and quench of the insulator on the channel with PET-MAD, 10 runs (244 atoms): 543 to 1,550 s each on 16 vCPUs (AMD EPYC, Intel Xeon).", "r²SCAN relaxation of the stack in our DFT code, 10 runs (244 atoms): 250 to 735 s each on 16 vCPUs (AMD EPYC, Intel Xeon)."]}